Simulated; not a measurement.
{"formula": "CsKTcO4", "space_group": "P2_1/m", "property": "orbital make-up of the electronic states", "method": {"name": "r²SCAN, with Löwdin's projections of the states", "program": "our DFT code", "known_error": "In our tests on 61 crystals, our DFT code and VASP agreed within 0.05 eV on a centre and 1 point on a share nine times in ten, but another choice of orbitals often changes a share by 10 to 60% of itself, and typically moves a centre by 0.1 eV, or by 0.3 for an early metal's d and 0.7 for a metal's p."}, "notes": ["Our DFT code projects the states on free atoms' orbitals, made orthogonal by Löwdin's method, and our own script averages over energy, so counts and shares are approximate.", "A shell's centre is the mean energy of the middle 80% of its filled states, over all its element's atoms, and its marks are the means around their 10% and 90% points. Its count includes its share of the bonds, so a formally empty shell has one too.", "What a shell has below the lowest energy that is counted, as in the 2s bands of N, O and F, is left out, so its count can be short.", "Energies are from the valence-band top, and states are counted down to −12 eV, or −17 for Cs 5p and K 3p. A shell may have gaps between its marks, so its centre is a mean and needn't be a level. Weight in a distant band can pull a mark far out, and the centre too.", "The shares of the highest filled and the lowest empty state are means over any states that are degenerate with them. Those within 0.3 eV can differ, since a flatter band nearby can outweigh that state.", "The rest of the states lies in shells that aren't named, such as most elements' outer s, or in no orbital, as between the atoms. Most metals' empty p shells aren't projected on, so their neighbours' counts and shares take in part of that weight.", "The empty d shell of Cs isn't projected on, so the other atoms' shares take in part of that weight.", "These states are calculated without spin–orbit coupling, which would split Cs 5p.", "The remaining notes are on the crystal's structure and ground state.", "r²SCAN can choose the wrong magnetic order, or give one to a crystal that really has none."], "caution": "The crystal's structure or ground state is in some doubt; see the notes after the results.", "structure": {"cell": {"a": 6.565, "b": 6.397, "c": 7.874, "beta": 108.42}, "sites": [["Cs", "2e", 0.2007, 0.25, 0.4367], ["K", "2e", 0.2989, 0.25, 0.9573], ["Tc", "2e", 0.7501, 0.25, 0.8227], ["O", "2e", 0.9235, 0.25, 0.0452], ["O", "2e", 0.9207, 0.25, 0.6872], ["O", "4f", 0.4273, 0.5337, 0.221]], "relaxed_in": "r²SCAN", "starting_structure": "a calculated one from the Alexandria database"}, "values": {"filled_shells": {"Cs 5p": {"electrons_per_atom": 5.9, "centre_eV": -9.29, "lower_mark_eV": -9.4, "upper_mark_eV": -8.5}, "K 3p": {"electrons_per_atom": 6.0, "centre_eV": -14.37, "lower_mark_eV": -14.4, "upper_mark_eV": -14.3}, "Tc 4d": {"electrons_per_atom": 4.5, "centre_eV": -6.6, "lower_mark_eV": -7.0, "upper_mark_eV": -2.7}, "O 2p": {"electrons_per_atom": 4.8, "centre_eV": -4.76, "lower_mark_eV": -6.9, "upper_mark_eV": -3.5}}, "shares_within_0.3_eV_of_the_valence_band_top_percent": {"O 2p": 48, "Tc 4d": 48, "the rest": 4}, "shares_within_0.3_eV_of_the_conduction_band_bottom_percent": {"Tc 4d": 50, "O 2p": 45, "the rest": 5}, "shares_of_the_highest_filled_state_percent": {"O 2p": 50, "Tc 4d": 47, "the rest": 2}, "shares_of_the_lowest_empty_state_percent": {"Tc 4d": 50, "O 2p": 41, "the rest": 9}, "other_spins_edge_below_the_valence_band_top_eV": 3.35, "other_spins_edge_above_the_conduction_band_bottom_eV": 0.41, "top_and_bottom_have_opposite_spins": false}, "ground_state": {"method": "r²SCAN", "program": "our DFT code", "energy_above_hull_meV_per_atom": 32, "magnetic_order": "ferromagnetic", "kind_of_order_is_decided_in_this_method": false}, "notes_on_the_results": {"notes": ["The highest energy at which Cs 5p holds most of the states is −9.05 eV, and the next band begins 1.90 eV above that. The highest energy at which K 3p holds most of the states is −14.30 eV, and the next band begins 4.75 eV above that.", "The remaining notes are on the crystal's structure and ground state.", "The magnetic order is undecided, since the lowest states are too close to rank with confidence.", "Without a U, the gap in r²SCAN of a compound with moments on an open d shell can be several times too narrow."]}, "run_times": {"this_property": ["Our DFT code, r²SCAN single point with density of states (14 atoms, 100 k-points, 648-point k-mesh for the density of states, spin-polarised): 2.1 min on 16 vCPUs (Intel Xeon)."]}}